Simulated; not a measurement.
{"title": "an adsorbed NbF₄ taking F from the terrace, and leaving as NbF₅, on Nb(110) with 4 F on the cell's terrace", "sort": "a metal adatom's uptake of a ligand, and its desorption", "process": "chemical etching, by neutral molecules or atoms in a vacuum, with no ions, light or solvent", "equation": "*NbF₄ + *F → NbF₅(g)", "notation": "A star marks an atom or group that is bound to the metal, and (g) one molecule in the gas. The adatom is written with every ligand that touches it, whether or not that also touches the terrace.", "surface": "Nb(110), with one Nb adatom as *NbF₄, and 4 further F on the terrace in each cell (3.3 per nm²). A learned potential relaxed 240 arrangements, and DFT 3 of the lowest that have just those ligands on the adatom, a further F near it and a whole terrace. The lowest that kept those ligands and the terrace in DFT began the search for paths. But the energies count from a form that r²SCAN+rVV10 puts about 0.09 eV lower. It came from a later check, which compared the minima that DFT had already met with any new ones that a learned potential proposed and DFT relaxed, with the further F at any distance. Another may be lower still.", "series": [{"series": "A metal's adatom takes a ligand from the terrace and desorbs (the element that it takes: F; the atoms of that element that it already has: 4; its other ligands, which are O atoms: 0; the atoms of that element on the cell's terrace: 4)", "what_changes": "the metal and its face", "here": "Nb on Nb(110)"}, {"series": "A metal's adatom takes a ligand from the terrace and desorbs (the metal and its face: Nb on Nb(110); the atoms of that element that it already has: 4; its other ligands, which are O atoms: 0; the atoms of that element on the cell's terrace: 4)", "what_changes": "the element that it takes", "here": "F"}, {"series": "A metal's adatom takes a ligand from the terrace and desorbs (the metal and its face: Nb on Nb(110); the element that it takes: F; its other ligands, which are O atoms: 0; the atoms of that element on the cell's terrace: 4)", "what_changes": "the atoms of that element that it already has", "here": 4}, {"series": "A metal's adatom takes a ligand from the terrace and desorbs (the metal and its face: Nb on Nb(110); the element that it takes: F; the atoms of that element that it already has: 4; its other ligands, which are O atoms: 0)", "what_changes": "the atoms of that element on the cell's terrace", "here": 4}], "method": {"slab": "The slab was cut from the bulk crystal, with 4 atomic layers. The lowest 2 are held at the bulk's places. For this record DFT relaxed all but the 32 held atoms of the slab's 73 (Nb₆₅F₈), in a periodic cell of 11.41 by 11.41 Å at 109° (1.23 nm²) that is 22.5 Å high.", "dft": "Plane-wave PAW DFT, with a cutoff of 570 eV (around which the plane waves fade out), a 3×3 mesh of k-points centred on Γ, Gaussian smearing of 0.2 eV and a dipole correction. Each gas is one molecule in a box, at the same cutoff. Structures were converged on r²SCAN+rVV10's own forces, to 0.03 eV/Å unless a doubt says otherwise, by our optimiser, in which a learned potential only chooses the next point. Each energy is then a single point with a search for lower electronic states, magnetic ones included. The values in rev-vdW-DF2 and RPBE are such single points on r²SCAN+rVV10's structures, and not those methods' own minima or saddles. RPBE has no dispersion term, so can put a state that dispersion binds, as it does a large adsorbed molecule, far too high.", "search": "Paths were searched with the potential PET-MAD (PET-MAD-S 1.6, learned from r²SCAN without spin), with D3(BJ) added. From 2 choices of reacting atoms it relaxed 384 poses with the bonds half made, tried to climb from 21 of them to saddles, and drove the bonds from 40 other starts, and found 49 paths, repeats included. The choices were of these sorts: with F pulled along the terrace; with F pulled off the terrace. 7 of the lowest paths were then tried in DFT. The record gives the lowest, preferring those without side reactions. A lower path, or another reaction altogether, may exist. Beside those counts, a second search from 52 new starts, with another learned potential, offered DFT three further paths. The path that is given came from it.", "zero_point_terms": "They are harmonic, from the vibrations of 9 atoms at and around the reacting bonds, with all the others held.", "warnings": "The optimiser's points go through the program's interface for dynamics, which can warn of a trajectory's energy whenever the search jumps to an unrelated structure. A real change of electronic state at a given structure shows against its single point, and is then listed as a doubt."}, "known_errors": ["This sort of step hasn't been checked against measurements. In a related check of 14 measured bonds of H, O, Cl and I atoms to metals, r²SCAN+rVV10 overbound by a mean 12% (28% in the four with a halogen), where RPBE erred by 5%.", "In 25 such steps whose site and path were searched again, from other seeds and harder, the barrier moved by a mean 0.09 eV (16%). It fell by 0.1 to 0.2 eV in four, and rose by 0.1 to 0.5 eV in six. ", "Energies are electronic ones, extrapolated to no smearing, with no zero-point, thermal or entropy terms and no spin–orbit coupling. They hold for this slab and coverage, and the slab's size wasn't varied for this case.", "The adatom stands for one that a step edge, an ion or earlier etching has supplied, and the cost of making it isn't included. Real metals often etch through a thicker reacted layer, or as dimers and trimers, which weren't calculated."], "reacting_bonds": {"mechanism_searched": "The adatom binds one more F, which may also stay bound to the terrace. The path ends at the adsorbed NbF₅, if that has a minimum, and the desorption is then given only as an energy.", "bonds_to_form": ["Nb65–F70"], "bonds_free_to_break_or_stay": ["Nb62–F70", "Nb57–F70", "Nb58–F70"]}, "outcome": "No saddle was found. The path rose to a shallow minimum 0.66 eV above its start. So as far as it was followed, the step needs only the rise to the products apart. The rest of the way to the gas wasn't calculated. At the path's end the new ligand is on 2 terrace atoms.", "values": [{"quantity": "rise with no saddle", "definition": "The energy of the products apart less that of the surface before the step. r²SCAN+rVV10 found no saddle on the way. The other methods didn't test for one.", "eV": {"r²SCAN+rVV10": 4.16, "rev-vdW-DF2": 3.43, "RPBE": 2.1}, "agreement": "The slab's 2 methods with dispersion span 0.73 eV, or 18% of r²SCAN+rVV10's value.", "zero_point_term_to_add_eV": {"r²SCAN+rVV10": -0.02}}, {"quantity": "reaction energy", "definition": "The energy of the products apart less that of the surface before the step. It's negative where the step releases energy. The surface after is the lowest of 3 relaxed forms.", "eV": {"r²SCAN+rVV10": 4.16, "rev-vdW-DF2": 3.43, "RPBE": 2.1}, "agreement": "The slab's 2 methods with dispersion agree on the sign, and span 0.73 eV, or 18% of r²SCAN+rVV10's value. RPBE, without dispersion, has the same sign as r²SCAN+rVV10.", "zero_point_term_to_add_eV": {"r²SCAN+rVV10": -0.02}}, {"quantity": "reaction energy before anything leaves", "definition": "The energy of the path's end less that of the surface before the step. The path's end may not be the adsorbed product's lowest form.", "eV": {"r²SCAN+rVV10": 0.73, "rev-vdW-DF2": 0.78}, "zero_point_term_to_add_eV": {"r²SCAN+rVV10": -0.02}}, {"quantity": "desorption energy of what leaves", "definition": "The energy of the products apart less that of the path's end. It includes the surface's relaxation afterwards, and no barrier to it was searched for. The path's end may not be the adsorbed product's lowest form.", "eV": {"r²SCAN+rVV10": 3.43, "rev-vdW-DF2": 2.65}, "zero_point_term_to_add_eV": {"r²SCAN+rVV10": 0.0}}], "notes": ["In the surface after the step the other adsorbed F atoms are in the lowest arrangement that was relaxed for this record, so the energies to the gas include their rearranging.", "A separate search found no form of the adsorbed product that lies more than 0.05 eV below the path's end in r²SCAN+rVV10."], "states": {"about": "All of these are r²SCAN+rVV10's, unless a key names another method. An atom's number is its place in the cell, and a bonded neighbour is any atom within about 1.3 times the sum of the covalent radii, which at a saddle can be a mere contact. Energies count from the surface before the step, with any arriving gas far away. Where a molecule has no bound empty level, its LUMO is a state of its box. A d band's centre is taken from 10 eV below the Fermi level to 5 eV above. The dipole is the whole cell's, and is positive where its positive end is on top.", "in_order": [{"state": "the surface before the step", "is": "a minimum", "energy_eV": 0.0, "lengths_Å": {"Nb65–F70": 4.94, "Nb62–F70": 3.89, "Nb57–F70": 2.24, "Nb58–F70": 2.24}, "bonded_neighbours_Å": {"Nb57": "F70 2.24, F73 2.24, 10 Nb at 2.80 to 3.32", "Nb58": "F72 2.22, F70 2.24, 10 Nb at 2.75 to 3.33", "Nb62": "F66 2.14, 11 Nb at 2.75 to 3.43", "Nb65": "F69 1.88, F67 2.03, F66 2.03, F68 2.05, Nb61 2.62, Nb62 3.12, Nb49 3.15, Nb50 3.16", "F70": "Nb53 2.20, Nb57 2.24, Nb58 2.24"}, "bader_charges_e": {"Nb57": 0.41, "Nb58": 0.37, "Nb62": 0.35, "Nb65": 1.68, "F70": -0.77}, "work_function_eV": 4.71, "d_band_centres_from_the_fermi_level_eV": {"Nb57": 0.72, "Nb58": 0.73, "Nb62": 0.66, "Nb65": 0.47}, "dipole_e_Å": 0.01}, {"state": "the path's start", "is": "a minimum", "energy_eV": 0.06, "lengths_Å": {"Nb65–F70": 3.72, "Nb62–F70": 2.32, "Nb57–F70": 2.17, "Nb58–F70": 2.2}, "other_bonds_since_the_reactants": "Nb51–F73, Nb52–F73, Nb61–F69, Nb63–F72 and Nb64–F71 formed, and Nb53–F70, Nb54–F72, Nb55–F71, Nb57–F73 and Nb60–F73 parted"}, {"state": "the path's end", "is": "a minimum", "energy_eV": 0.73, "lengths_Å": {"Nb65–F70": 2.52, "Nb62–F70": 3.08, "Nb57–F70": 2.14, "Nb58–F70": 3.86}, "bonded_neighbours_Å": {"Nb57": "F70 2.14, 10 Nb at 2.71 to 3.49", "Nb58": "F72 2.23, 10 Nb at 2.71 to 3.32", "Nb62": "F66 2.15, 11 Nb at 2.69 to 3.49", "Nb65": "F68 2.03, F67 2.05, F66 2.05, F69 2.20, F70 2.52, Nb61 2.52, Nb50 2.84, Nb62 3.03, Nb49 3.05", "F70": "Nb57 2.14, Nb61 2.29, Nb65 2.52"}, "bader_charges_e": {"Nb57": 0.2, "Nb58": 0.14, "Nb62": 0.39, "Nb65": 1.47, "F70": -0.78}, "work_function_eV": 4.29, "dipole_e_Å": 0.29, "other_bonds_since_the_reactants": "Nb51–F73, Nb52–F73, Nb61–F69, Nb61–F70, Nb63–F72, Nb64–F69 and Nb64–F71 formed, and Nb53–F70, Nb54–F72, Nb55–F71, Nb57–F73 and Nb60–F73 parted"}, {"state": "the surface after the step", "is": "a minimum", "bonded_neighbours_Å": {"Nb57": "10 Nb at 2.77 to 3.38", "Nb58": "10 Nb at 2.73 to 3.30", "Nb62": "F73 2.20, 10 Nb at 2.76 to 3.32"}, "bader_charges_e": {"Nb57": -0.12, "Nb58": -0.08, "Nb62": 0.17}, "work_function_eV": 4.5, "dipole_e_Å": 0.14}, {"state": "the leaving gas", "is": "a molecule of NbF₅", "lengths_Å": {"Nb65–F70": 1.84}, "bonded_neighbours_Å": {"Nb65": "F68 1.84, F67 1.84, F70 1.84, F66 1.87, F69 1.87", "F70": "Nb65 1.84"}, "bader_charges_e": {"Nb65": 3.08, "F70": -0.6}, "homo_lumo_gap_eV": {"r²SCAN+rVV10": 6.54}}]}, "structures": {"about": "Positions in Å of the reacting groups and the atoms that hold them, with the vacuum along +z. The minima and saddles are r²SCAN+rVV10's. The slab is periodic in its plane, so two bonded atoms may be printed a cell apart.", "the path's start": "Nb49 3.84 5.27 13.12; Nb50 2.95 8.07 12.95; Nb57 -1.99 5.40 12.95; Nb58 -2.96 8.15 12.98; Nb61 1.00 5.34 12.95; Nb62 0.13 8.00 13.15; Nb64 1.95 2.63 12.92; Nb65 2.02 6.68 15.04; F66 0.50 7.96 15.32; F67 3.66 5.49 15.24; F68 3.29 8.26 15.12; F69 0.77 5.09 15.15; F70 -1.62 7.05 14.33", "the path's end": "Nb49 3.88 5.31 13.08; Nb50 2.86 8.04 13.03; Nb57 -2.01 5.34 12.95; Nb58 -2.92 8.11 12.97; Nb61 0.94 5.29 12.84; Nb62 0.17 8.06 13.06; Nb64 1.96 2.64 13.03; Nb65 1.73 6.33 15.00; F66 0.26 7.75 15.19; F67 3.60 5.49 15.18; F68 2.91 7.98 15.19; F69 1.50 4.16 14.72; F70 -0.58 5.46 14.54"}, "run_times": ["search for an adatom's site with the learned potential PET-MAD and D3(BJ), 2 runs (73 atoms): 528 to 895 s each on 16 vCPUs (AMD EPYC).", "r²SCAN+rVV10 relaxation, with the learned potential PET-MAD choosing the steps, 11 runs (67 to 73 atoms): 176 to 893 s each on 16 vCPUs (AMD EPYC, AMD EPYC 9755, Intel Xeon).", "r²SCAN+rVV10 single point, with a search for lower electronic states, 13 runs (67 to 73 atoms): 815 to 3,169 s each on 16 vCPUs (AMD EPYC, AMD EPYC 9755, Intel Xeon, Intel Xeon 6975P-C).", "r²SCAN+rVV10 relaxations of a molecule in the DFT code, from several shapes and spins (6 atoms): 124 s on 8 vCPUs (AMD EPYC).", "starts for a second search with the learned potential PET-MAD and D3(BJ), 2 runs (73 atoms): 174 to 255 s each on 8 vCPUs (AMD EPYC, Intel Xeon).", "searches for saddles and their ends with a learned potential, and not DFT, 2 runs (73 atoms): 26 to 30 s each on one shared H100.", "single points on a second search's paths with the learned potential PET-MAD and D3(BJ), 2 runs (73 atoms): 67 to 162 s each on 4 vCPUs (AMD EPYC, Intel Xeon).", "search for the step's paths with the learned potential PET-MAD and D3(BJ), 2 runs (73 atoms): 1,356 to 1,357 s each on 16 vCPUs (AMD EPYC, Intel Xeon).", "r²SCAN+rVV10 search for saddles and their ends in the DFT code, with the learned potential PET-MAD choosing the steps (73 atoms): 4,281 s on 16 vCPUs (AMD EPYC).", "relaxations with the learned potential PET-MAD and D3(BJ) (67 atoms): 256 s on 8 vCPUs (AMD EPYC).", "r²SCAN+rVV10 relaxation of a molecule in the DFT code, with the learned potential PET-MAD choosing the steps, 2 runs (6 atoms): 31 to 71 s each on 8 vCPUs (AMD EPYC, Intel Xeon).", "r²SCAN+rVV10 single point of a molecule in the DFT code, with a search for lower electronic states, 2 runs (6 atoms): 35 to 45 s each on 8 vCPUs (AMD EPYC).", "rev-vdW-DF2 single point of a molecule in the DFT code, with a search for lower electronic states (6 atoms): 25 s on 8 vCPUs (AMD EPYC).", "RPBE single point of a molecule in the DFT code, with a search for lower electronic states (6 atoms): 17 s on 8 vCPUs (AMD EPYC).", "rev-vdW-DF2 single point, with a search for lower electronic states, 2 runs (73 atoms): 652 to 991 s each on 16 vCPUs (AMD EPYC 9755, Intel Xeon).", "RPBE single point, with a search for lower electronic states, 2 runs (73 atoms): 743 to 955 s each on 16 vCPUs (AMD EPYC 9755, Intel Xeon).", "rev-vdW-DF2 single points on 2 structures in the DFT code, with a search for lower electronic states (73 atoms): 1,439 s on 16 vCPUs (Intel Xeon).", "RPBE single points on 2 structures in the DFT code, with a search for lower electronic states (73 atoms): 900 s on 16 vCPUs (AMD EPYC).", "r²SCAN+rVV10 force constants by finite differences in the DFT code, 3 runs (67 to 73 atoms): 1,324 to 5,532 s each on 16 vCPUs (AMD EPYC 9755, Intel Xeon).", "r²SCAN+rVV10 force constants by finite differences in the DFT code (6 atoms): 183 s on 8 vCPUs (AMD EPYC)."]}